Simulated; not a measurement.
{"formula": "ZrMn2C2", "space_group": "P-3m1", "property": "magnetic moments under pressure", "method": {"name": "r²SCAN, from cells of slightly less and more volume with the shape and atoms relaxed, at 0 K", "program": "dft", "known_error": "In our tests of r²SCAN on three strongly magnetic metals, the net moment's fall with pressure was within 12% of the measured one in two of them, but three times too small in YFe₂, and in 29 crystals whose d ln m/d ln V was 1 or more, another meta-GGA found no magnetic order in half, and typically differed by a factor of two in the rest."}, "notes": ["r²SCAN can give V, Cr or Mn moments that are too large, or that the real metal lacks, and may then make it far too soft. In one test, on ten metals in which a third or more of the atoms were of those elements and had at least 1 μB, three bulk moduli were 24 to 43% below the measured ones, and the rest within 18%.", "The remaining notes are on the crystal's structure and ground state.", "r²SCAN can give a metal moments that are too large, or that the real one lacks, and can choose the wrong order."], "values": {"log_moment_slope_with_log_volume": 1.6, "hydrostatic_bulk_modulus_GPa": 228}, "structure": {"cell": {"a": 3.306, "c": 5.747}, "sites": [["Zr", "1a", 0, 0, 0], ["Mn", "2d", "1/3", "2/3", 0.3664], ["C", "2d", "1/3", "2/3", 0.7324]], "relaxed_in": "r²SCAN", "starting_structure": "a calculated one, made by putting other elements into a structure from the Materials Project or the Crystallography Open Database and relaxing it with the learned potential PET-OMat"}, "ground_state": {"method": "r²SCAN", "program": "dft", "energy_above_hull_meV_per_atom": 80, "magnetic_order": "antiferromagnetic"}, "notes_on_the_results": {"notes": ["With 2% less and more volume (steps of 0.02 in ln V), and the shape and atoms relaxed, in the same magnetic order, the pressure changes by +4.80 and −4.34 GPa, which is a bulk modulus of 228 GPa. Each 1% of volume changes a by 0.35% and c by 0.30%.", "The integral of the spin density's size, which is 0.94 μB per atom, changes by −3.11% when squeezed and by +3.31% when stretched, so d ln m/d ln V is 1.60."]}, "run_times": {"this_property": ["r²SCAN relaxation in a fixed cell, 5 runs (10 atoms, 972 k-points, spin-polarised): from 12 s (1 step) to 16 s (3 steps) on 16 vCPUs (AMD EPYC), summing to 73 s."]}}